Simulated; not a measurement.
{"formula": "TaRh3Zn2", "space_group": "Cmmm", "property": "orbital make-up of the electronic states", "method": {"name": "r²SCAN, with Löwdin's projections of the states", "program": "our DFT code", "known_error": "In our tests on 61 crystals, our DFT code and VASP agreed within 0.05 eV on a centre and 1 point on a share nine times in ten, but another choice of orbitals often changes a share by 10 to 60% of itself, and typically moves a centre by 0.1 eV, or by 0.3 for an early metal's d and 0.7 for a metal's p."}, "notes": ["Our DFT code projects the states on free atoms' orbitals, made orthogonal by Löwdin's method, and our own script averages over energy, so counts and shares are approximate.", "A shell's centre is the mean energy of the middle 80% of its filled states, over all its element's atoms, and its marks are the means around their 10% and 90% points. Its count includes its share of the bonds, so a formally empty shell has one too.", "In our tests against measurement (in arXiv:1505.05245 and arXiv:2007.11150), r²SCAN put the d states of Zn and Cd 1.6 to 3.2 eV too high.", "Energies are from the Fermi level, and states are counted down to −12 eV, or −17 for Ta 5d and Zn 3d. A shell may have gaps between its marks, so its centre is a mean and needn't be a level. Weight in a distant band can pull a mark far out, and the centre too.", "Densities of states are of both spins, and are converged to about 5%, except beside narrow peaks and in dips. Those at the Fermi level are averaged over about 0.1 eV, so beside a steep edge they take in its tail.", "The rest of the states lies in shells that aren't named, such as most elements' outer s, or in no orbital, as between the atoms. Most metals' empty p shells aren't projected on, so their neighbours' counts and shares take in part of that weight.", "These states are calculated without spin–orbit coupling, which would split Ta 5d."], "structure": {"cell": {"a": 4.342, "b": 13.01, "c": 6.024}, "sites": [["Ta", "4i", 0, 0.1586, 0], ["Rh", "4k", 0, 0, 0.2591], ["Rh", "8n", 0, 0.3318, 0.2484], ["Zn", "2b", 0.5, 0, 0], ["Zn", "2c", 0.5, 0, 0.5], ["Zn", "4j", 0, 0.1694, 0.5]], "relaxed_in": "r²SCAN", "starting_structure": "a calculated one from the Alexandria database"}, "values": {"filled_shells": {"Ta 5d": {"electrons_per_atom": 3.8, "centre_eV": -3.93, "lower_mark_eV": -6.1, "upper_mark_eV": -1.4}, "Rh 4d": {"electrons_per_atom": 8.5, "centre_eV": -3.2, "lower_mark_eV": -5.5, "upper_mark_eV": -1.5}, "Zn 3d": {"electrons_per_atom": 10.0, "centre_eV": -7.49, "lower_mark_eV": -7.8, "upper_mark_eV": -6.6}}, "states_at_the_fermi_level_per_eV_per_atom": 0.29, "mean_states_per_eV_per_atom_in_ranges_from_the_fermi_level": {"−1.5 to 0 eV": 0.36, "−0.3 to 0 eV": 0.24, "0 to 0.3 eV": 0.37, "0 to 1.5 eV": 0.65}, "shares_at_the_fermi_level_percent": {"Rh 4d": 56, "Ta 5d": 23, "Zn 3d": 1, "the rest": 21}, "states_at_the_fermi_level_per_eV_per_atom_of_its_element": {"Ta 5d": 0.41, "Rh 4d": 0.32, "Zn 3d": 0.005}}, "ground_state": {"method": "r²SCAN", "program": "our DFT code", "energy_above_hull_meV_per_atom": 7, "magnetic_order": "none"}, "notes_on_the_results": {"notes": ["Within 1.5 eV of the Fermi level the density of states, per eV and atom and averaged over about 0.1 eV, is highest (0.92) at +0.90 eV. Within 1.5 eV of the Fermi level it is lowest (0.18) at −0.45 eV."]}, "run_times": {"this_property": ["Our DFT code, r²SCAN single point with density of states (12 atoms, 486 k-points, 2,816-point k-mesh for the density of states): 56 s on 16 vCPUs (AMD EPYC)."]}}